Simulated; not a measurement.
{"material": "amorphous Sc₂O₃", "defect": "Si in place of Sc", "method": "These results are calculated by density functional theory, in the hybrid HSE06 unless a key names another functional. The film is modelled by 6 periodic cells, with no surface, which were chosen from 11 for a low energy and a wide gap. First the learned potential PET-MAD-S 1.6 quenched them from the melt at about 300 K/ps, with springs to keep hot anions from pairing. r²SCAN then aged each by keeping whichever of over 100 local disturbances lowered it, and r²SCAN+rVV10 relaxed it to zero stress. Plain r²SCAN then relaxed its atoms once more. Each site is a random Sc atom of a cell. The film only relaxes about the defect, and isn't melted or annealed with it, so an impurity that was there during growth may be bonded otherwise. Our plane-wave PAW DFT code relaxed each charge at fixed volume and spin, first in r²SCAN (500 eV) from distorted starts and from the neighbouring charges' structures, and then in HSE06 (450 eV) from the best of those, at Γ. Spin–orbit coupling and zero-point motion are left out. Charged cells have Kumagai and Oba's correction, and vertical levels that of Gake et al., both in our own code, with the film's dielectric constants from perturbation theory in r²SCAN, at Γ in one to three of its cells.", "known_error": "In our tests, mostly on vacancies, H and main-group guests in oxides and nitrides, a site's thermodynamic level in HSE06 moved by 0.05 eV in VASP at the same structures (root mean square), by 0.2 in a cell four times as large, and by 0.2 with 60% more starts, which moved a mean of six sites by 0.1. Most hardly moved, and a few by 1 eV or more. Those starts moved HSE06's vertical levels by 0.4 eV, and formation energies in both HSE06 and r²SCAN by 0.2, apart from two sites in Si₃N₄. Where we compared them, HSE06's gaps of such cells lay from about 1.5 eV under measured ones (SiO₂ and AlN) to about 1 over (Nb₂O₅), so whether a level near an edge is in a real film's gap isn't settled.", "check_against_measurements": "In HSE06, eleven vertical levels in amorphous oxides were 0.9 eV from measured absorption, photoemission and detrapping energies (root mean square), which misses our bar of 0.6, though an absorption also has the attraction that these leave out. The error in a change was 1.2 eV, against 2.1 for predicting none. HSE06's thermodynamic levels in two silicate glasses failed against redox potentials in melts: under 80% of pairs were in order, and changes were worse than predicting none. A melt compensates each charge and these cells don't, and the errors follow the defect's charge, by about 1 eV for each unit.", "definitions": "A level is the Fermi level at which two relaxed charges are equal in energy, whatever barrier lies between them. A vertical level keeps the atoms of its first charge, and has no attraction between electron and hole. Each method's edges are its own highest filled and lowest empty levels of the same cell with nothing added. They can be tail states, and they and the film's own traps can lie on the miscoordinated atoms that a fast quench leaves. U is the level at which a charge gains an electron less that at which it loses one. It is given only at sites where every carrier is on or beside the defect, and the spin on the Si changes in both steps with no bond between anions made or broken, so its mean needn't be the difference of the mean levels. A carrier counts as spread if under about half of it lies in a sphere of 15 atoms' volume. So small a cell can't hold a shallow, hydrogen-like state. A state with no unpaired electron is spin-restricted. Each method has its own state of each charge, which is the lowest that it found, except that one with a spread carrier has to be 0.7 eV lower to count, and one with a carrier trapped elsewhere 0.5 eV. Charges that weren't tried can be lower, as the film itself can trap further carriers. A bond is any contact within 0.45 Å of the covalent radii's sum that no third atom bridges at over 80°. Formation energies have the Fermi level at the method's own valence edge, and exchange atoms with Si and hcp Sc. They leave out what the glass itself gained, where undoing the defect shows a gain. If the Si held all the change, its formal valence would be the charge plus 3. An atom's spin or share is that in its Voronoi cell.", "charges_tried": ["+1", "0", "−1"], "site": "2 of 6", "place_angstrom": [6.36, 5.16, 6.64], "bonds_of_the_Sc_that_was_there_in_r2scan": "O at 1.99, O at 2.05, O at 2.19, O at 2.22, O at 2.23, O at 2.43, O at 2.53 Å", "the_host_cells_atoms_by_number_of_bonds_in_r2scan": {"O": {"3": 11, "4": 45, "5": 7}, "Sc": {"5": 8, "6": 30, "7": 4}}, "structure_before_relaxing_made_from_the_r2scan_host": {"lattice_angstrom": [[10.679, -0.24, -0.028], [-0.235, 10.701, 0.098], [-0.025, 0.101, 10.913]], "positions_angstrom": {"O1": [5.92, 8.95, 7.25], "O2": [6.5, 0.96, 1.56], "O3": [4.73, 3.15, 10.09], "O4": [3.81, 9.25, 5.46], "O5": [9.81, 4.94, 9.51], "O6": [1.84, 2.61, 9.66], "O7": [7.62, 6.35, 4.8], "O8": [2.94, 4.02, 7.15], "O9": [4.9, 6.62, 2.49], "O10": [10.43, 7.69, 9.77], "O11": [0.27, 3.4, 7.5], "O12": [9.78, 7.19, 1.46], "O13": [8.66, 9.43, 6.65], "O14": [5.4, 3.87, 2.18], "O15": [4.37, 1.11, 4.86], "O16": [0.79, 4.89, 5.34], "O17": [3.0, 8.47, 8.51], "O18": [10.64, 4.6, 1.45], "O19": [6.37, 9.04, 4.39], "O20": [2.04, 5.55, 9.33], "O21": [6.69, 1.15, 6.98], "O22": [1.56, 1.5, 5.84], "O23": [7.28, 8.79, 1.49], "O24": [6.85, 0.42, 9.81], "O25": [7.48, 5.99, 2.14], "O26": [5.34, 8.42, 10.46], "O27": [2.29, 5.14, 2.94], "O28": [6.1, 3.7, 5.0], "O29": [8.24, 4.05, 6.85], "O30": [1.29, 0.36, 8.32], "O31": [7.5, 6.68, 7.44], "O32": [1.8, 9.59, 10.68], "O33": [0.9, 9.57, 5.97], "O34": [9.41, 0.89, 8.47], "O35": [2.54, 3.85, 0.85], "O36": [9.06, 3.63, 4.31], "O37": [9.48, 1.37, 5.72], "O38": [9.7, -0.19, 11.23], "O39": [3.92, 1.31, 7.78], "O40": [8.08, 3.59, 1.12], "O41": [8.03, 8.69, 9.21], "O42": [1.45, 1.08, 0.92], "O43": [2.27, 7.43, 3.95], "O44": [7.36, 2.96, 9.67], "O45": [1.53, 10.26, 3.21], "O46": [9.19, 9.48, 3.32], "O47": [4.82, 6.32, 5.17], "O48": [4.97, 6.29, 7.97], "O49": [2.33, 6.69, 6.5], "O50": [10.19, 6.74, 4.07], "O51": [10.32, 6.41, 6.93], "O52": [7.57, 6.5, 10.36], "O53": [10.01, 2.49, 10.49], "O54": [8.98, 1.26, 2.2], "O55": [6.88, 1.05, 4.25], "O56": [2.14, 6.92, 0.93], "O57": [3.67, 1.61, 2.14], "O58": [4.33, 9.41, 2.17], "O59": [0.57, 2.4, 3.29], "O60": [5.45, 3.69, 7.64], "O61": [4.99, 5.65, 10.79], "O62": [4.11, 0.42, 10.58], "O63": [3.42, 3.53, 4.47], "Sc64": [9.56, 3.13, 2.46], "Sc65": [4.39, 2.8, 6.05], "Sc66": [9.19, 6.71, 8.6], "Sc67": [9.34, 5.32, 5.41], "Sc68": [2.61, 10.26, 1.5], "Sc69": [2.02, 2.23, 7.72], "Sc70": [4.03, 4.77, 8.87], "Sc71": [5.4, 2.01, 3.08], "Sc72": [3.97, 7.75, 6.91], "Sc73": [5.76, 1.93, 8.77], "Sc74": [3.26, 2.12, 0.15], "Sc75": [9.01, 8.55, 0.05], "Sc76": [5.55, 10.08, 0.5], "Sc77": [1.72, 7.7, 9.99], "Sc78": [8.94, 5.42, 0.62], "Sc79": [-0.39, 10.89, 6.84], "Sc80": [1.17, 5.24, 7.44], "Sc81": [2.37, 3.09, 2.8], "Sc82": [7.77, 2.39, 5.55], "Sc83": [7.61, 10.4, 8.22], "Sc84": [6.18, 7.11, 0.94], "Sc85": [0.82, 4.22, 10.56], "Sc86": [7.37, 8.13, 5.98], "Sc87": [0.87, 7.71, 5.48], "Sc88": [8.61, 7.55, 3.05], "Sc89": [3.53, 5.56, 1.33], "Sc90": [5.51, 10.53, 5.68], "Sc91": [6.29, 7.58, 8.94], "Sc92": [2.85, 10.33, 9.07], "Sc93": [9.14, 3.12, 8.57], "Sc94": [0.04, 0.42, 2.34], "Sc95": [6.23, 3.95, 0.29], "Sc96": [0.89, 6.57, 2.48], "Sc97": [4.29, 8.16, 3.73], "Sc98": [7.44, 10.43, 3.02], "Sc99": [6.1, 5.31, 3.58], "Sc100": [2.54, -0.04, 4.89], "Sc101": [2.83, 5.45, 4.86], "Sc102": [0.22, 2.91, 5.29], "Sc103": [8.21, 1.5, 0.21], "Sc104": [0.36, 1.0, 10.06], "Si105": [6.36, 5.16, 6.64]}}, "gap_in_hse06_ev": 5.66, "gap_in_r2scan_ev": 4.41, "levels": [{"charges": "+1/0", "above_valence_edge_in_hse06_ev": 5.22, "below_conduction_edge_in_hse06_ev": 0.44, "above_valence_edge_in_r2scan_ev": 4.36}, {"charges": "0/−1", "above_valence_edge_in_hse06_ev": 3.84, "below_conduction_edge_in_hse06_ev": 1.83, "above_valence_edge_in_r2scan_ev": 3.14}, {"charges": "+1/−1", "above_valence_edge_in_hse06_ev": 4.53, "below_conduction_edge_in_hse06_ev": 1.13, "above_valence_edge_in_r2scan_ev": 3.75}], "vertical_levels": [{"from_charge": "0", "to_charge": "+1", "above_valence_edge_in_hse06_ev": 1.96, "below_conduction_edge_in_hse06_ev": 3.7}, {"from_charge": "0", "to_charge": "−1", "above_valence_edge_in_hse06_ev": 5.29, "below_conduction_edge_in_hse06_ev": 0.38}, {"from_charge": "−1", "to_charge": "0", "above_valence_edge_in_hse06_ev": 2.17, "below_conduction_edge_in_hse06_ev": 3.49}], "u_by_charge_in_hse06_ev": {"0": -1.38}, "states_in_hse06": [{"charge": "+1", "unpaired_electrons": 0, "lowest_of_the_charges_tried_at_fermi_levels": "below 4.53 eV", "formation_energy_in_r2scan_ev": 0.27, "correction_included_in_hse06_ev": 0.0, "bonds_of_the_added_Si": "O at 1.63, O at 1.64, O at 1.65, O at 1.67 Å", "unpaired_electrons_tried_in_either_method": [0], "starts": {"HSE06": 1, "r²SCAN": 10}, "largest_force_ev_per_angstrom": 0.028, "relaxed_positions_of_atoms_that_moved_over_0.15_angstrom": {"O4": [3.77, 9.4, 5.46], "O7": [7.74, 6.5, 4.66], "O10": [10.34, 7.61, 9.66], "O13": [8.52, 9.26, 6.62], "O14": [5.65, 3.8, 2.33], "O15": [4.47, 1.27, 4.85], "O17": [2.86, 8.57, 8.47], "O22": [1.94, 1.84, 5.73], "O28": [6.29, 4.1, 5.41], "O29": [8.22, 3.81, 7.01], "O31": [7.17, 6.14, 7.34], "O32": [1.61, 9.68, 10.57], "O33": [0.88, 9.73, 5.89], "O34": [9.34, 0.71, 8.45], "O37": [9.63, 1.27, 5.67], "O41": [7.94, 8.45, 9.13], "O47": [4.7, 6.69, 5.13], "O48": [4.61, 6.42, 8.18], "O49": [2.21, 6.79, 6.47], "O51": [10.18, 6.36, 6.89], "O52": [7.49, 6.31, 10.34], "O56": [2.13, 7.06, 0.89], "O60": [5.6, 3.84, 7.77], "O63": [3.69, 3.83, 4.43], "Sc65": [4.32, 2.95, 6.05], "Sc66": [9.08, 6.58, 8.6], "Sc67": [9.43, 5.4, 5.25], "Sc79": [-0.55, 10.73, 6.91], "Sc81": [2.46, 3.22, 2.87], "Sc82": [7.93, 2.21, 5.56], "Sc83": [7.48, 10.22, 8.24], "Sc86": [7.14, 7.98, 5.93], "Sc87": [0.86, 7.87, 5.4], "Sc91": [6.13, 7.39, 9.0], "Sc93": [9.22, 2.95, 8.68], "Sc100": [2.58, 0.11, 4.86], "Sc101": [2.85, 5.66, 4.81], "Si105": [6.77, 4.59, 6.92]}}, {"charge": "0", "unpaired_electrons": 1, "carriers": "on or beside the defect", "formation_energy_in_r2scan_ev": 4.63, "bonds_of_the_added_Si": "O at 1.65, O at 1.67, O at 1.67 Å", "atoms_with_most_spin": [{"atom": "Si105", "spin": 0.54}], "other_minima": [{"uncorrected_energy_over_this_in_hse06_ev": -0.24, "unpaired_electrons": 1, "carriers": "some trapped elsewhere in the film"}], "unpaired_electrons_tried_in_either_method": [1], "starts": {"HSE06": 2, "r²SCAN": 17}, "largest_force_ev_per_angstrom": 0.03, "relaxed_positions_of_atoms_that_moved_over_0.15_angstrom": {"O7": [7.74, 6.49, 4.72], "O28": [6.09, 3.44, 4.77], "O31": [7.33, 6.32, 7.55], "O47": [4.65, 6.5, 5.05], "O48": [4.74, 6.44, 8.13], "O60": [5.66, 3.89, 7.62], "Sc99": [6.09, 5.35, 3.75], "Si105": [6.77, 4.88, 6.93]}}, {"charge": "−1", "unpaired_electrons": 0, "carriers": "on or beside the defect", "lowest_of_the_charges_tried_at_fermi_levels": "above 4.53 eV", "formation_energy_in_r2scan_ev": 7.77, "correction_included_in_hse06_ev": 0.16, "bonds_of_the_added_Si": "O at 1.68, O at 1.72, O at 1.75, Sc at 3.05 Å", "unpaired_electrons_tried_in_either_method": [0, 2], "starts": {"HSE06": 1, "r²SCAN": 22}, "largest_force_ev_per_angstrom": 0.011, "relaxed_positions_of_atoms_that_moved_over_0.15_angstrom": {"O7": [7.69, 6.47, 4.7], "O14": [5.38, 3.97, 2.04], "O28": [6.09, 3.49, 4.67], "O29": [8.17, 3.94, 7.08], "O31": [7.37, 6.33, 7.4], "O34": [9.39, 0.72, 8.46], "O41": [8.0, 8.49, 9.15], "O44": [7.41, 2.75, 9.63], "O47": [4.65, 6.49, 5.03], "O48": [4.71, 6.41, 8.04], "O52": [7.63, 6.5, 10.51], "O60": [5.64, 3.76, 7.44], "Sc65": [4.45, 2.92, 5.93], "Sc71": [5.47, 2.13, 3.03], "Sc83": [7.54, 10.21, 8.21], "Sc86": [7.21, 7.99, 6.0], "Sc91": [6.19, 7.28, 9.07], "Sc93": [9.25, 2.87, 8.62], "Sc95": [6.38, 4.08, -0.04], "Si105": [6.91, 4.74, 7.93]}}]}